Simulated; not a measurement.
{"formula": "PtAu(SO4)2", "space_group": "C2/m", "property": "band gap", "method": {"name": "HSE06, without phonons or spin–orbit coupling", "program": "dft", "known_error": "In our one test on a magnet of a 4d or 5d metal HSE06's gap was about 2 eV wider than the measured one, and in 44 magnetic insulators of 3d metals it missed by 0.7 eV on average."}, "notes": ["Whether the gap is direct is judged in the zone of the magnetic cell, which is twice as large as the crystal's primitive cell and folds its bands.", "Spin–orbit coupling, which is left out, may change this gap.", "The remaining notes are on the crystal's structure and ground state.", "The magnetic orders were compared without spin–orbit coupling, which is strong on Pt, and can change which is lowest.", "r²SCAN can choose the wrong magnetic order, or give one to a crystal that really has none."], "structure": {"cell": {"a": 8.718, "b": 5.131, "c": 8.217, "beta": 105.29}, "sites": [["Pt", "2a", 0, 0, 0], ["Au", "2c", 0, 0, 0.5], ["S", "4i", 0.3305, 0, 0.7973], ["O", "4i", 0.2368, 0, 0.6201], ["O", "4i", 0.2453, 0, 0.9262], ["O", "8j", 0.0625, 0.2645, 0.1878]], "relaxed_in": "r²SCAN", "starting_structure": "a calculated one from the Alexandria database"}, "values": {"band_gap_eV": 1.72, "gap_type": "indirect", "least_direct_gap_eV": 1.91, "band_gap_with_spin_orbit_eV": null, "sizes_of_the_largest_moments_within_atomic_spheres_μB": {"Pt": 0.57}}, "ground_state": {"method": "r²SCAN", "program": "dft", "energy_above_hull_meV_per_atom": 83, "band_gap_eV": 0.71, "band_gap_with_spin_orbit_eV": 0.59, "magnetic_order": "antiferromagnetic"}, "notes_on_the_results": {"notes": ["HSE06 with spin–orbit coupling isn't set up here for magnets. The change that the coupling makes in r²SCAN would leave a gap of 1.60 eV, but what it does to this partly filled shell there needn't hold in HSE06."]}, "run_times": {"this_property": ["HSE06 single point with band energies (24 atoms, 30 k-points, bands at 8 k-points, spin-polarised): 68 s on 16 vCPUs (AMD EPYC)."]}}